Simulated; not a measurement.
{"formula": "Mg3TeO6", "space_group": "R3", "property": "point defect", "of": {"defect": "N on O's site", "site": ["O", "9b", 0.0352, 0.6983, 0.7698]}, "method": {"name": "HSE06 supercell at one k-point, with the atoms held where r²SCAN left them after a search in PBEsol, and corrected for its size", "program": "VASP 6.6.1, with our DFT code for the band gap and the permittivities, and pydefect 0.10.1 for the correction"}, "notes": ["Charges from +1 to −1 were calculated, in a supercell of 80 atoms whose images lie 10.3 Å apart. There, at one mean-value k-point, away from Γ, VASP relaxed twelve defect structures with PBEsol, and then, with r²SCAN, the best at each charge that the defect held. A relaxation stops, often at its first step in the second functional, once it is predicted to gain under 4 meV more in the first or 8 meV in the second, and that gain is counted. One that runs out of steps may have up to 50 meV left. The size correction (after Kumagai and Oba) uses a static permittivity of 8.3 to 10.4 by axis. Of two sites it is on the one that is lowest at a charge of −1, by 0.44 eV in PBEsol. Its other charges were started only there, and on another site its levels may differ.", "VASP then ran HSE06 on three of the defect's structures and on the perfect cell, with the atoms held. Those are the states that were stable in r²SCAN or might become so, and the hybrid hasn't tested any other charge. The valence-band top is the perfect cell's highest level, moved by r²SCAN's step from its k-point to the true top, and the gap of 5.0 eV is HSE06's by our DFT code. These values leave out spin–orbit coupling, which hardly changes the ground state's gap.", "Each charge's spin was chosen at a k-point that splits degenerate levels, and in PBEsol unless another came close there, so a higher one may be the true one. Only the nearest neighbours are listed, so longer bonds may be left out.", "The remaining notes are on the crystal's structure and ground state.", "The gap in r²SCAN is typically 20 to 30% too narrow, by our tests."], "caution": "Some of these results are doubtful; see the notes after them.", "structure": {"cell": {"a": 5.146, "c": 13.839}, "sites": [["Mg", "3a", 0, 0, 0], ["Mg", "3a", 0, 0, 0.2104], ["Mg", "3a", 0, 0, 0.4938], ["Te", "3a", 0, 0, 0.6991], ["O", "9b", 0.0352, 0.6983, 0.7698], ["O", "9b", 0.0451, 0.372, 0.2761]], "relaxed_in": "r²SCAN", "starting_structure": "a calculated one from the Open Quantum Materials Database"}, "values": {"host_band_gap_eV": 5.04, "stable_charges": [1, 0, -1], "transition_levels": [{"charges": "+1/0", "above_valence_band_eV": 1.27, "below_conduction_band_eV": 3.77}, {"charges": "0/-1", "above_valence_band_eV": 2.97, "below_conduction_band_eV": 2.07}]}, "ground_state": {"method": "r²SCAN", "program": "our DFT code", "energy_above_hull_meV_per_atom": 10, "magnetic_order": "none"}, "notes_on_the_results": {"notes": ["As the Fermi level rises through the gap, the defect's charge goes from +1 to 0, then −1. (+1/0) lies 1.27 eV above the valence-band top and 3.77 eV below the conduction-band bottom. (0/−1) lies 2.97 eV above the valence-band top and 2.07 eV below the conduction-band bottom.", "Counting from the valence-band top, the study from r²SCAN's energies, in the same gap, has (+1/0) at 1.38 eV; (0/−1) at 3.04 eV.", "At a charge of −1, it has 1 Te at 1.88 Å and 3 Mg at 2.02 to 2.11 Å, where O had 1 Te at 1.92 Å and 3 Mg at 2.05 to 2.20 Å. At a charge of 0, with one unpaired electron and 82% of the atoms' spin on one N, it has 1 Te at 1.96 Å and 3 Mg at 2.08 to 2.24 Å, where O had 1 Te at 1.92 Å and 3 Mg at 2.05 to 2.20 Å. At a charge of +1, with two unpaired electrons and 78% of the atoms' spin on one N, it has 1 Te at 2.04 Å and 3 Mg at 2.17 to 2.44 Å, where O had 1 Te at 1.92 Å and 3 Mg at 2.05 to 2.20 Å.", "At a charge of +1, HSE06 leaves a force of 0.7 eV/Å, net of any in the perfect cell, on an atom, so that state might gain up to some tenths of an eV by relaxing.", "HSE06 often makes so wide a gap too narrow, by a few tenths of an eV or, in the widest, by over 2 eV, so levels may lie further from one edge or both than is given, and one just inside the true gap may be missed.", "The remaining notes are on the crystal's structure and ground state.", "The crystal lies 10 meV per atom above another structure of this formula, one from the Materials Project in space group R-3."], "on_the_method": {"known_error": "Only two deep acceptors' levels were checked, which were 0.06 and 0.13 eV deeper than measured."}}, "run_times": {"this_property": ["Our DFT code, r²SCAN single point (10 atoms, 98 k-points): 8 s on 4 vCPUs (Intel Xeon).", "Our DFT code, HSE06 single point with band energies (10 atoms, 4×4×4 k-mesh, bands at 2 k-points): 26 s on 16 vCPUs (Intel Xeon).", "Our DFT code, r²SCAN single point with band energies (10 atoms, 6×6×6 k-mesh, bands at 4 k-points): 10 s on 4 vCPUs (Intel Xeon).", "Our DFT code, r²SCAN DFPT Γ-point phonons, permittivity and Born charges with their ground state (10 atoms, 98 k-points, further k-points of its own for the field's response): 26 s on 16 vCPUs (Intel Xeon).", "pydefect, finite-size charge corrections, 13 runs: 2 to 3 s each on 4 vCPUs, summing to 28 s.", "Its runs, timed or not, include those on the perfect crystal, and the semilocal search for the defect's structures."]}}